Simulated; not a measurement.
{"formula": "Ba6Sb2AsN", "space_group": "P2_1/c", "property": "refractive index and optical absorption", "method": {"name": "r²SCAN+rVV10 by independent particles, moved to HSE06's gap, without excitons, local fields, phonons or spin–orbit coupling", "program": "dft", "known_error": "In our tests on 54 crystals with direct gaps over 1.2 eV, it missed the refractive index measured below the gap by 3% on average, while Abbe numbers were about a quarter too high, and absorption near the edge was often only half the measured."}, "notes": ["If p, d or f levels of Sb form a band edge, spin–orbit coupling mixes them, which can brighten a weak or forbidden transition, though not one that parity forbids.", "The onsets share the error of HSE06's gap. In our tests on 150 semiconductors to which it gave 1 to 4 eV, HSE06 missed the measured gap by 0.3 eV on average, and was up to about 1 eV too narrow in ionic ones.", "The remaining notes are on the crystal's structure and ground state.", "Without spin–orbit coupling, a narrow gap in r²SCAN+rVV10 of a compound of Sb, Te, Hg or Tl can be too wide as well as too narrow."], "caution": "Some of these results are doubtful; see the notes after them.", "structure": {"cell": {"a": 7.94, "b": 8.379, "c": 13.939, "beta": 124.43}, "sites": [["Ba", "4e", 0.1788, 0.0312, 0.2678], ["Ba", "4e", 0.2589, 0.6818, 0.0454], ["Ba", "4e", 0.3707, 0.2134, 0.0492], ["Sb", "4e", 0.2698, 0.0632, 0.7503], ["As", "2a", 0, 0, 0], ["N", "2d", 0.5, 0, 0.5]], "relaxed_in": "r²SCAN+rVV10", "starting_structure": "a calculated one from the Alexandria database"}, "values": {"refractive_index_at_long_wavelengths": 2.79, "electronic_permittivity": 7.81, "refractive_index_at_589_nm": 3.57, "refractive_index_at_589_nm_by_polarisation": {"along a": 3.45, "perpendicular to the ab plane": 3.51, "along b": 3.75}, "birefringence_at_long_wavelengths": 0.087, "birefringence_at_589_nm": 0.297, "abbe_number": null, "onset_of_direct_absorption_at_1_per_μm_eV": 1.72, "onset_above_band_gap_eV": 0.35, "onset_of_direct_absorption_at_10_per_μm_eV": 2.19, "direct_absorption_at_589_nm_per_μm": 8.2, "efficiency_of_an_ideal_solar_cell_0.5_μm_thick_by_direct_absorption_percent": 23.6}, "ground_state": {"method": "r²SCAN+rVV10", "program": "dft", "energy_above_hull_meV_per_atom": 82, "magnetic_order": "none"}, "notes_on_the_results": {"notes": ["Every transition is moved up by 0.42 eV, which makes the least direct gap 1.37 eV, as in HSE06. That is also its band gap.", "The transition across r²SCAN+rVV10's least direct gap, at Γ, is weak: its Kane energy 2|p|²/m is 0.09 eV, as a mean over polarisations. That is summed over the 2 transitions within about 0.03 eV of the lowest. The first transition at that point whose mean Kane energy is 1 eV or more lies 0.82 eV higher.", "Direct absorption that is under 1 per μm, but can still matter in a thick piece, begins at the least direct gap of 1.37 eV.", "The polarisations' onsets lie close together: their spread, from where one reaches 1 per μm to where all do, is 0.04 eV.", "Up to 8 eV, the mean ε₂, smoothed by 0.1 eV, has a peak of 12 at 3.0 eV.", "Light of 589 nm lies above the direct gap, so the index there is the real part of a complex one, which we haven't tested and which can change fast with the wavelength. The mean index rises by 0.3065 from 656 to 486 nm, for an Abbe number of 8.4, which doesn't count, since the crystal absorbs at or near those wavelengths.", "Sunlight (AM1.5G) offers 34.0 mA/cm² above the band gap of 1.37 eV, of which a film 500 nm thick on a mirror, with no reflection at its front, absorbs 24.1. With only the radiative loss of a perfect absorber with that gap, a film's efficiency would be 23.6%."]}, "run_times": {"this_property": ["HSE06 single point with band energies (20 atoms, 18 k-points, bands at 6 k-points): 62 s on 32 vCPUs (AMD EPYC).", "r²SCAN+rVV10 single point with independent-particle optics (20 atoms, 54 k-points, 298 bands, k·p interpolation between the k-points): 75 s on 16 vCPUs (AMD EPYC).", "r²SCAN+rVV10 single point with independent-particle optics (20 atoms, 54 k-points, 1 k-point for the optics, 95 empty bands): 61 s on 16 vCPUs (AMD EPYC).", "Together these used 69 vCPU-minutes."]}}